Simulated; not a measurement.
{"formula": "AuSe4S2Cl2", "space_group": "P-1", "property": "Mössbauer parameters", "of": {"nucleus": "197Au"}, "method": {"name": "r²SCAN+rVV10", "program": "dft", "known_error": "Those of linear gold(I) were 11 to 38% too small, and those of square-planar gold(III) up to 1.9 mm/s off, most of all where the measured one is near zero. These runs use the DFT code's usual PAW data, as the ground state did."}, "notes": ["The hyperfine field rests on the calculated magnetic order, leaves out its orbital and dipolar parts, which can be as large, and isn't given as a value. It has hardly been tested at this nucleus, and may be several times off.", "Spin–orbit coupling is left out, which can move the gradients at and beside Au. In our tests it moved some heavy elements' by next to nothing, and Bi's in Bi₂Se₃ by over half.", "The gradients are those of the magnetic state, whose order, uneven filling of the orbitals or slight distortion can give a site a gradient or an asymmetry that the structure's symmetry forbids.", "The remaining notes are on the crystal's structure and ground state.", "Without a U, the gap in r²SCAN+rVV10 of a compound with moments on an open d shell can be several times too narrow.", "r²SCAN+rVV10 can choose the wrong magnetic order, or give one to a crystal that really has none."], "structure": {"cell": {"a": 4.227, "b": 7.592, "c": 7.885, "alpha": 67.12, "beta": 81.92, "gamma": 85.85}, "sites": [["Au", "1a", 0, 0, 0], ["Se", "2i", 0.1467, 0.2356, 0.4726], ["Se", "2i", 0.198, 0.7232, 0.2748], ["S", "2i", -0.0305, 0.4809, 0.2449], ["Cl", "2i", 0.4035, 0.8829, 0.8136]], "relaxed_in": "r²SCAN+rVV10", "starting_structure": "a calculated one, made by putting other elements into a structure from the Materials Project or the Crystallography Open Database and relaxing it with the learned potential PET-OMat"}, "values": {"sites": {"Au": {"isomer_shift_mm_per_s": null, "quadrupole_splitting_mm_per_s": 2.34, "Vzz_1e21_V_per_m2": 22.1, "asymmetry": 0.11, "Vzz_axis": "at 90° to its shortest bond (to Cl)", "contact_hyperfine_field_T": null}}}, "ground_state": {"method": "r²SCAN+rVV10", "program": "dft", "energy_above_hull_meV_per_atom": 67, "magnetic_order": "antiferromagnetic"}, "notes_on_the_results": {"notes": ["The parameters are for atoms at rest. Velocities are for the γ ray of 77.3 keV. The splitting has the sign of eQVzz, for the ground level's tabulated quadrupole moment Q of +547 mb (Stone, IAEA, INDC(NDS)-0833, 2021).", "At Au the isomer shift comes out as −0.96 mm/s.", "At Au the calculation gives a contact hyperfine field of size 88.4 T.", "By Löwdin's projections in the DFT code, Au's d orbitals hold 9.53 electrons, and dxy + dx²−y² − (dxz + dyz)/2 − dz² is −0.31, with z along the axis of Vzz. These counts move charge from anions to cations, so they compare only between sites with like neighbours, and to about 0.03 electron. A positive imbalance makes Vzz more positive, but uneven p orbitals, which aren't counted, often outweigh it.", "The isomer shift is against a source in Pt, from the density at the nucleus by a straight line that is fitted to the measured shifts of 12 sites. It misses those by nearly a fifth of their range, so the shift isn't given as a value."]}, "run_times": {"this_property": ["r²SCAN+rVV10 single point with electric field gradients (18 atoms, 100 k-points, spin-polarised): 2.0 min on 16 vCPUs (Intel Xeon).", "r²SCAN+rVV10 single point (18 atoms, 100 k-points, spin-polarised): 2.4 min on 16 vCPUs (Intel Xeon).", "Together these used 70 vCPU-minutes."]}}